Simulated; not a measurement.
{"formula": "TlV2WO8", "space_group": "C2/m", "property": "band gap", "method": {"name": "HSE06, without phonons or spin–orbit coupling", "program": "dft", "known_error": "In our tests HSE06 and r²SCAN disagreed on which magnets are half-metals, as on Co₂MnSi and Co₂FeSi, and we have no test of one spin's gap against measurement."}, "notes": ["HSE06 exaggerates a metal's splitting of the spins, and can make a half-metal of one that really has no such gap, or no moments.", "The calculation keeps the crystal's symmetry, so it could miss a gap that needs orbitals or charges to order, or atoms to pair.", "Spin–orbit coupling, which is left out, can open a gap in a partly filled 4d or 5d shell.", "An atomic sphere holds only a third to three quarters of a 4d or 5d ion's spin.", "The remaining notes are on the crystal's structure and ground state.", "The magnetic orders were compared without spin–orbit coupling, which is strong on W, and can change which is lowest.", "r²SCAN+U can choose the wrong magnetic order, or give one to a crystal that really has none.", "A U can give moments to a compound with one d electron that really has none, as it does the metal SrVO₃, and VO₂, whose ions really pair.", "With a U, an order of the d orbitals can distort a crystal far more than it really does."], "caution": "The crystal's structure or ground state is in some doubt; see the notes after the results.", "structure": {"cell": {"a": 9.257, "b": 5.609, "c": 7.838, "beta": 92.25}, "sites": [["Tl", "2a", 0, 0, 0], ["V", "4i", 0.3556, 0, 0.7147], ["W", "2c", 0, 0, 0.5], ["O", "4i", 0.1981, 0, 0.5877], ["O", "4i", 0.3197, 0, 0.9146], ["O", "8j", 0.0459, 0.2394, 0.3335]], "relaxed_in": "r²SCAN+U (U = 1 eV on V and 3 eV on W)", "starting_structure": "a calculated one from the Alexandria database"}, "values": {"band_gap_eV": 0.0, "gap_of_one_spin_eV": 3.54, "sizes_of_the_largest_moments_within_atomic_spheres_μB": {"W": 0.28, "V": 0.19}}, "ground_state": {"method": "r²SCAN+U", "program": "dft", "energy_above_hull_meV_per_atom": 53, "band_gap_eV": 0.0, "band_gap_with_spin_orbit_eV": 0.0, "magnetic_order": "ferromagnetic", "kind_of_order_is_decided_in_this_method": false}, "notes_on_the_results": {"notes": ["It is a half-metal in HSE06: the minority spin has a gap of 3.54 eV, with the Fermi level about 3.2 eV above the gap's lower edge.", "In r²SCAN+U it is a half-metal too.", "The remaining notes are on the crystal's structure and ground state.", "The crystal's relaxation moved far from the starting structure.", "The crystal's relaxation began in space group P-3m1 with 12 atoms in the primitive cell, and didn't keep that symmetry.", "The magnetic order is undecided, since the lowest states are too close to rank with confidence.", "The gap depends on the order: in r²SCAN+U and on the same k-points, another state, with opposed spins and no net moment, has a gap of 0.65 eV.", "The ground state's Fermi level lies about 0.7 eV above a gap of about 1.9 eV, with 1 electron between them for every 12 atoms.", "The crystal comes out as a metal with its U, which suits insulators: a U favours moments, and an order of charges or orbitals that would open a gap can be missed."]}, "run_times": {"this_property": ["HSE06 single point with band energies, 2 runs (12 atoms, 75 k-points, bands at 8 k-points, spin-polarised): 28 to 33 s each on 16 vCPUs (AMD EPYC).", "PBEsol+U single point, 2 runs (12 atoms, 18 k-points, spin-polarised): 4 s each on 4 vCPUs (AMD EPYC).", "PBEsol+U search for the lowest filling of the orbitals (12 atoms, 18 k-points, spin-polarised, light settings): 20 s on 4 vCPUs (AMD EPYC).", "Together these used 18 vCPU-minutes."]}}